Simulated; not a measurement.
{"formula": "AuGaTe2", "space_group": "P1", "property": "orbital make-up of the electronic states", "method": {"name": "r²SCAN+rVV10, with Löwdin's projections of the states", "program": "our DFT code", "known_error": "In our tests on 61 crystals, our DFT code and VASP agreed within 0.05 eV on a centre and 1 point on a share nine times in ten, but another choice of orbitals often changes a share by 10 to 60% of itself, and typically moves a centre by 0.1 eV, or by 0.3 for an early metal's d and 0.7 for a metal's p."}, "notes": ["Our DFT code projects the states on free atoms' orbitals, made orthogonal by Löwdin's method, and our own script averages over energy, so counts and shares are approximate.", "A shell's centre is the mean energy of the middle 80% of its filled states, over all its element's atoms, and its marks are the means around their 10% and 90% points. Its count includes its share of the bonds, so a formally empty shell has one too.", "Energies are from the valence-band top, and states are counted down to −12 eV, or −17 for Ga 4s, Ga 4p, Te 5s and Te 5p. A shell may have gaps between its marks, so its centre is a mean and needn't be a level. Weight in a distant band can pull a mark far out, and the centre too.", "The shares of the highest filled and the lowest empty state are means over any states that are degenerate with them. Those within 0.3 eV can differ, since a flatter band nearby can outweigh that state.", "The rest of the states lies in shells that aren't named, such as most elements' outer s, or in no orbital, as between the atoms. Most metals' empty p shells aren't projected on, so their neighbours' counts and shares take in part of that weight.", "These states are calculated without spin–orbit coupling, which would split Au 5d and Te 5p.", "The remaining notes are on the crystal's structure and ground state.", "Without spin–orbit coupling, a narrow gap in r²SCAN+rVV10 of a compound of Sb, Te, Hg or Tl can be too wide as well as too narrow."], "caution": "The crystal's structure or ground state is in some doubt; see the notes after the results.", "structure": {"cell": {"a": 4.339, "b": 7.494, "c": 8.148, "alpha": 114.55, "beta": 98.87, "gamma": 94.81}, "sites": [["Au", "1a", 0, 0, 0], ["Au", "1a", -0.0051, 0.6464, 0.3118], ["Ga", "1a", 0.4771, 0.0214, 0.6242], ["Ga", "1a", 0.7365, 0.8758, 0.1937], ["Te", "1a", 0.1836, 0.6714, 0.0155], ["Te", "1a", 0.5369, 0.2065, 0.9801], ["Te", "1a", 0.565, 0.6464, 0.5158], ["Te", "1a", 0.9461, 0.1784, 0.5156]], "relaxed_in": "r²SCAN+rVV10", "starting_structure": "a calculated one from the Alexandria database"}, "values": {"filled_shells": {"Au 5d": {"electrons_per_atom": 9.6, "centre_eV": -4.39, "lower_mark_eV": -5.6, "upper_mark_eV": -2.7}, "Ga 4s": {"electrons_per_atom": 1.2, "centre_eV": -7.11, "lower_mark_eV": -12.2, "upper_mark_eV": -3.0}, "Ga 4p": {"electrons_per_atom": 1.9, "centre_eV": null, "lower_mark_eV": null, "upper_mark_eV": -1.4}, "Te 5s": {"electrons_per_atom": 1.8, "centre_eV": -11.3, "lower_mark_eV": -12.6, "upper_mark_eV": -5.9}, "Te 5p": {"electrons_per_atom": 4.3, "centre_eV": -2.92, "lower_mark_eV": -6.0, "upper_mark_eV": -0.9}}, "shares_within_0.3_eV_of_the_valence_band_top_percent": {"Te 5p": 70, "Au 5d": 12, "Ga 4p": 10, "Ga 4s": 3, "Te 5s": 1, "the rest": 4}, "shares_within_0.3_eV_of_the_conduction_band_bottom_percent": {"Te 5p": 46, "Ga 4s": 23, "Ga 4p": 12, "Au 5d": 4, "Te 5s": 2, "the rest": 14}, "shares_of_the_highest_filled_state_percent": {"Te 5p": 75, "Au 5d": 12, "Ga 4p": 7, "Ga 4s": 2, "the rest": 4}, "shares_of_the_lowest_empty_state_percent": {"Te 5p": 47, "Ga 4s": 25, "Ga 4p": 9, "Au 5d": 4, "Te 5s": 1, "the rest": 14}}, "ground_state": {"method": "r²SCAN+rVV10", "program": "our DFT code", "energy_above_hull_meV_per_atom": 66, "magnetic_order": "none"}, "notes_on_the_results": {"notes": ["Part of Ga 4p lies far down, among the s bands, which pull its lower mark down to −11.8 eV, and can pull its centre too, which comes out at −5.00 eV, so neither is given as a value.", "The remaining notes are on the crystal's structure and ground state.", "Another structure of this formula, one built by analogy with a form of AuAlTe₂, in space group Ibam, lies 63 meV per atom below the crystal."]}, "run_times": {"this_property": ["Our DFT code, r²SCAN+rVV10 single point with density of states (8 atoms, 140 k-points, 936-point k-mesh for the density of states): 2.0 min on 16 vCPUs (Intel Xeon)."]}}